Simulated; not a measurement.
{"material": "amorphous Al₆₆Nb₂₇Hf₇ oxide", "nominal_atomic_percent": {"Al": 23.53, "Hf": 2.5, "Nb": 9.63, "O": 64.35}, "how_its_cells_were_made": "The learned potential PET-MAD-S 1.6 cooled 6 melts of about 100 atoms (starting temperature 3500 to 3700 K) at 77 to 81 K/ps, with its pressure corrected to DFT's, to 45% of their starting temperature, and then to 300 K in a few ps. VASP, in r²SCAN+rVV10 without spin, then relaxed each glass's atoms and volume at 0 K. Springs kept the hot anions from pairing. So fast a quench leaves more disorder than a real glass has, and the composition may really crystallise or unmix.", "cell": "Number 2 of 6. One cell's values scatter about the glass's.", "atoms_in_the_cell": {"Al": 23, "Hf": 3, "Nb": 9, "O": 63}, "structure": {"method": "A learned potential's quench, last relaxed in r²SCAN+rVV10 by our DFT code.", "cubic_cell_side_angstrom": 10.374, "positions_angstrom": {"Al": [[6.79, 5.23, 7.35], [3.64, 8.33, 6.02], [9.43, 6.39, 8.97], [9.82, 9.37, 8.45], [9.03, 1.79, 2.06], [8.8, 3.75, 9.83], [1.5, 2.91, 2.66], [6.92, 3.56, 2.93], [0.43, 1.63, 9.76], [1.33, 4.05, 8.46], [6.11, 5.16, 0.02], [3.76, 5.52, 7.37], [5.05, 7.38, 8.84], [4.49, 1.93, 2.32], [0.69, 1.57, 6.75], [8.97, 3.76, 7.0], [3.6, 3.2, 9.76], [9.82, 4.28, 4.13], [6.25, 2.06, 0.17], [6.82, 0.63, 3.32], [5.89, 3.15, 5.54], [3.87, 0.57, 4.82], [1.23, 9.63, 5.01]], "Hf": [[1.8, 0.04, 2.38], [2.77, 3.72, 5.45], [0.5, 6.65, 6.42]], "Nb": [[8.76, 6.27, 1.67], [5.19, 0.54, 8.02], [8.14, 0.59, 5.97], [6.17, 6.52, 4.51], [2.41, 9.36, 9.82], [4.55, 7.87, 1.43], [3.65, 5.08, 2.16], [7.23, 8.98, 10.16], [8.99, 8.78, 3.77]], "O": [[1.06, 3.58, 4.2], [1.78, 0.84, 5.61], [4.64, 7.54, 4.81], [1.81, 2.75, 9.68], [8.22, 7.26, 10.03], [4.38, 9.95, 6.26], [7.19, 3.65, 6.7], [6.39, 1.18, 6.73], [4.5, 4.55, 0.37], [4.49, 1.98, 0.56], [5.63, 5.65, 8.59], [4.25, 2.28, 5.27], [6.98, 1.97, 1.8], [2.28, 5.55, 6.28], [3.05, 4.57, 8.65], [3.35, 10.26, 8.56], [9.4, 2.12, 6.21], [5.81, 7.03, 0.16], [9.37, 2.26, 0.35], [6.52, 4.63, 4.35], [9.9, 3.23, 8.51], [6.99, 3.56, 9.92], [7.32, 9.73, 4.65], [9.79, 10.08, 5.28], [0.4, 1.6, 2.42], [8.39, 10.04, 7.47], [8.34, 5.14, 8.25], [6.45, 0.62, 9.57], [2.15, 4.09, 1.59], [0.38, 0.6, 8.24], [2.85, 9.69, 4.06], [5.22, 6.49, 2.54], [1.8, 8.28, 6.05], [3.3, 4.93, 3.93], [0.54, 9.25, 3.32], [5.09, 3.53, 2.67], [8.86, 9.78, 9.97], [4.01, 7.27, 7.42], [8.77, 3.28, 3.09], [8.49, 0.24, 2.73], [1.55, 3.08, 6.96], [5.06, 0.58, 3.32], [3.27, 9.46, 1.32], [7.19, 5.08, 1.59], [1.32, 0.34, 0.37], [6.2, 9.21, 1.37], [9.21, 8.07, 1.91], [9.54, 5.24, 0.17], [9.85, 5.62, 2.95], [4.71, 4.48, 6.29], [7.55, 7.3, 3.48], [0.91, 8.53, 9.27], [3.71, 7.88, 9.93], [9.69, 4.89, 5.79], [9.77, 7.53, 4.9], [9.62, 7.7, 7.7], [2.84, 1.78, 2.9], [0.57, 5.67, 8.28], [6.02, 8.84, 8.61], [2.96, 6.83, 1.72], [6.93, 2.08, 4.42], [6.83, 6.57, 6.23], [4.57, 2.21, 8.46]]}}, "density": {"method": "The volume that VASP's r²SCAN+rVV10 gave after the learned potential's quench.", "known_error": "It was 4% from the measured density (root mean square) in 45 oxide glasses and dense films.", "g_per_cm3": 4.46}, "thermal_conductivity": {"method": "Calculated by the harmonic theory of Allen and Feldman, in r²SCAN+rVV10 without spin, by our plane-wave PAW DFT code. That relaxed the cell's atoms again at its volume, to 0.003 eV/Å, and found its force constants by perturbation theory, at 500 eV and Γ. They were interpolated to 4×4×4 wavevectors, with the long-ranged forces of the Born charges. A mode's diffusivity sums its couplings to the others by the heat flux, and we gave that sum's delta function a Gaussian's standard deviation of 1.4 meV, which is four spacings of the lower half of the modes. The modes have Bose–Einstein statistics, and the structure is frozen at every temperature. Anharmonicity, the long free paths of sound waves, any electrons' heat and a film's interfaces are left out.", "known_error": "It usually reads low, and it failed its check on films. For about 55 bulk oxide glasses at room temperature, it gave a median 0.8 of the measured value, and 0.65 to 1.1 for eight in ten. About a quarter of those were measured as diffusivities, which we multiplied by our own heat capacities. For 19 oxide and nitride films the median was 0.8 too, but that range was 0.5 to 1.6, and it predicted the changes between one laboratory's films no better than assuming none. In–Zn and In–Ga–Zn oxides read 0.45 to 0.75, and no oxide of Hf or Zr could be checked. Other temperatures are nearly unchecked, and the cold values can be much lower still, as Si₃N₄'s was at 100 K.", "at_300_k_w_per_m_k": 1.06, "along_x_y_and_z_at_300_k_w_per_m_k": [1.12, 1.02, 1.05], "by_temperature_w_per_m_k": {"100 K": 0.43, "150 K": 0.655, "200 K": 0.831, "250 K": 0.965, "300 K": 1.06, "400 K": 1.19, "500 K": 1.27, "600 K": 1.32}}, "dielectric_response": {"method": "Perturbation theory in r²SCAN+rVV10 by our DFT code, on a shifted 2×2×2 mesh, with the ions' part from the harmonic modes at Γ. One soft mode can dominate that part in a cell.", "known_error": "These weren't themselves checked against measurements. In 356 oxide cells both constants were a median 2% above those of a method in VASP, whose static constant erred by about 25% against measured oxides. That one was 1.6 to 1.8 times too high for five of nine films with much La or Zr, and only 0.4 to 0.6 of the four highest measured constants, those of Nb₂O₅, SrTa₂O₆, LaLuO₃ and a bismuth borate.", "electronic_dielectric_constant": 3.67, "static_dielectric_constant": 15.8, "mean_born_charges_e": {"Al": 3.04, "Hf": 5.04, "Nb": 5.36, "O": -2.12}}, "run_times": ["r²SCAN+rVV10 relaxation, perturbation theory with a field and Allen–Feldman sums in our DFT code (98 atoms): 502 s on 16 vCPUs (AMD EPYC)."]}